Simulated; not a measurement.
{"material": "amorphous SiO₂/largely crystalline HfO₂ with an oxide layer of 75% Na and 25% Mo", "family": "dipole layers between amorphous silica and largely crystalline hafnia", "design": {"dopant": "Na", "codopant": "Mo", "share": 25}, "added_cations_1e14_per_cm2": {"Mo": 1.81, "Na": 5.44}, "method": "Learned potentials made this structure. NEP89 quenched the two films, and PET-MAD relaxed them, and then, with every mass set to 25 u, melted the middle of the stack at 5000 K, held it at 3200 K for 4.5 ps, cooled it to 1400 K in 9 ps and then to 100 K, and relaxed it. r²SCAN at 500 eV (PAW, Γ point, dipole correction) then relaxed it for up to 12 steps, towards 0.12 eV/Å. Atoms tagged 0 stayed where the potentials put them, and those tagged 2 moved as one body. The undoped stacks' and crystalline oxides' values were calculated beforehand in the DFT code, with the same PAW files. A threshold shift is the vacuum step of a blank, which is the same stack with a layer of HfO₂, less this stack's.", "check_against_measurements": "This method missed its check: for six elements, differences between mean shifts were 0.32 V off, where 0.25 was allowed and predicting no change gives 0.44. That supports a large change's direction, and not its size. The other quantities are unchecked. No measured shift was compared for Mo. No measured shift was compared for Na.", "limits": "There is no silicon channel, gate metal or fixed charge, and the layer was put at the interface by hand. The potentials have no explicit long-range electrostatics. PET-MAD's energies favour large dipoles more than r²SCAN's do, so it probably exaggerates differences between layers. The slab's free faces can set its gap. The melt's height is fixed by an assumed volume for each oxide, which the added thickness mostly repeats.", "note": "This is one small glass. Its step scatters from glass to glass by 0.6 to 1.2 V, depending on the layer, so only the mean of many is a prediction. A state's shares are as the DFT code divides it among the atoms, and another division would give other shares.", "zero_of_the_shifts": "The blank only adds HfO₂ to HfO₂, which should shift nothing, yet its vacuum step lies 0.26 ± 0.05 V from that of the stack with no layer, for an unknown cause. So the zero of these shifts is unsure by about that much, and those from the blank were mostly more negative than the measured ones.", "threshold_shift_of_all_cells_V": {"mean": -1.388, "standard_error": 0.07, "cells": 127, "mean_from_the_stack_with_no_layer": -1.122}, "r2SCAN": {"vacuum_step_hafnia_less_silica_eV": 0.249, "slab_gap_eV": 2.359, "highest_filled_state_shares": {"O": 0.95, "Si": 0.0, "Hf": 0.05, "Mo": 0.0, "Na": 0.0}, "lowest_empty_state_shares": {"O": 0.38, "Si": 0.0, "Hf": 0.03, "Mo": 0.59, "Na": 0.01}, "threshold_shift_V": -2.11, "largest_force_left_eV_per_angstrom": 0.117, "dopants": {"Mo": {"effective_coordination_number": 4.06, "oxygen_bond_angstrom": 1.812, "share_of_its_oxygens_on_Si": 0.0, "share_of_its_oxygens_on_Hf": 0.67}, "Na": {"effective_coordination_number": 4.0, "oxygen_bond_angstrom": 2.351, "share_of_its_oxygens_on_Si": 0.38, "share_of_its_oxygens_on_Hf": 0.54}}, "Si_O_Si_bridges": 46, "oxygens_on_one_Si": 5, "O_O_bonds": 0}, "structure_from_the_learned_potentials": {"cell_angstrom": [10.5, 10.5, 29.0], "elements": "O O O O Si O Si O O O O O Si O O Si Si Si O Si Si O O O Si O Si O O Si O O O Si O O O O O Si Si O O Si O O O O O Si Si O O O O O O Si Si O Si O O O Si Si O O Si O O Si O Hf Hf O O O O O O O O O O O O Hf O O Hf Hf O O O Hf Hf O O Hf O Hf Hf O Hf Hf Hf Hf O O Hf O Hf O O O O O O O O O O Hf O O O O Hf Hf Hf Hf O O O O Hf O Hf O O Hf O O O O O Mo Mo Na Na O Na Na O O Na O O O Na", "tags": "01001111001000010100011011110001001000001110110010001011111100011010110121211222221112211222122211121112112111222212111121112122211212222221211111111111111111111", "positions_angstrom": [[7.958, 3.794, 7.742], [6.084, 8.65, 10.186], [5.118, 6.359, 5.442], [9.864, 5.05, 6.191], [2.892, 9.718, 9.641], [0.809, 2.798, 9.879], [3.38, 4.505, 11.221], [6.524, 10.145, 12.273], [9.252, 0.925, 7.893], [0.346, 1.408, 5.76], [5.002, 4.256, 11.708], [6.62, 9.999, 7.756], [1.799, 3.466, 8.704], [5.679, 4.941, 7.531], [5.818, 0.955, 5.583], [1.812, 8.925, 14.453], [1.825, 1.175, 6.438], [6.098, 8.659, 11.794], [1.164, 7.209, 6.649], [4.845, 2.131, 6.134], [5.746, 4.946, 5.898], [6.464, 3.462, 9.775], [6.931, 2.297, 12.036], [1.703, 10.051, 6.444], [0.934, 1.33, 10.596], [4.772, 8.051, 12.509], [7.883, 6.393, 11.203], [7.535, 4.905, 11.725], [5.318, 7.782, 7.772], [0.31, 5.913, 7.223], [3.46, 8.271, 6.097], [2.535, 3.77, 12.304], [8.858, 8.914, 8.922], [5.643, 9.071, 8.705], [2.877, 8.782, 10.95], [2.117, 8.838, 8.522], [7.311, 4.863, 5.433], [4.976, 3.59, 5.382], [1.847, 2.175, 7.726], [2.095, 8.552, 6.924], [8.966, 7.36, 9.342], [0.003, 2.397, 14.264], [7.825, 0.581, 10.173], [9.296, 1.217, 6.264], [8.364, 4.204, 16.268], [3.083, 4.021, 9.637], [4.357, 10.012, 9.023], [9.771, 6.56, 8.248], [7.526, 6.58, 9.611], [6.4, 3.652, 8.215], [5.002, 7.804, 6.172], [8.697, 2.614, 5.688], [9.418, 7.013, 10.941], [8.28, 0.032, 5.714], [10.384, 0.209, 10.059], [8.958, 0.564, 12.566], [3.274, 6.17, 11.377], [9.033, 0.031, 9.215], [7.584, 0.812, 11.771], [3.162, 9.762, 14.777], [6.719, 10.214, 6.119], [3.318, 1.574, 5.86], [5.481, 2.404, 7.644], [0.838, 1.334, 12.2], [10.301, 0.905, 13.552], [8.514, 4.124, 6.246], [2.367, 0.668, 10.126], [6.064, 8.851, 5.494], [6.474, 3.699, 11.336], [7.233, 7.535, 12.182], [1.253, 4.799, 7.955], [3.235, 7.652, 12.025], [6.26, 2.439, 21.795], [8.857, 9.19, 19.517], [7.725, 2.436, 23.187], [1.334, 8.149, 15.778], [10.238, 4.372, 19.956], [1.007, 5.939, 21.798], [1.007, 9.444, 21.794], [1.01, 2.442, 21.804], [8.983, 9.452, 21.597], [3.771, 7.693, 23.553], [2.436, 1.002, 19.632], [4.457, 1.728, 14.846], [5.32, 4.278, 15.54], [6.577, 4.184, 23.617], [3.734, 9.453, 21.598], [9.395, 2.436, 16.024], [6.335, 10.027, 15.552], [3.769, 4.191, 23.564], [5.147, 7.687, 22.088], [7.73, 5.936, 23.186], [7.66, 5.996, 14.355], [1.332, 7.692, 23.606], [8.985, 2.44, 21.605], [5.141, 0.689, 22.087], [6.587, 4.646, 17.333], [8.864, 8.163, 15.504], [9.968, 9.554, 17.755], [10.391, 0.692, 22.089], [9.286, 0.544, 14.995], [6.122, 7.738, 18.361], [3.678, 9.686, 19.482], [6.582, 7.687, 23.613], [3.642, 5.657, 19.445], [8.149, 10.033, 16.345], [7.73, 9.441, 23.183], [3.982, 2.465, 19.39], [9.975, 0.527, 19.905], [7.181, 6.6, 16.973], [2.479, 5.939, 23.183], [6.257, 9.438, 21.798], [2.478, 2.44, 23.192], [9.017, 4.191, 23.56], [9.828, 6.357, 17.594], [1.326, 0.689, 23.616], [10.281, 5.742, 14.988], [4.964, 4.135, 20.077], [5.058, 5.95, 18.048], [1.967, 9.389, 18.389], [9.016, 0.688, 23.562], [7.61, 4.561, 18.98], [3.686, 1.374, 17.266], [9.048, 5.828, 19.481], [6.574, 0.689, 23.612], [7.353, 9.419, 18.151], [3.768, 0.692, 23.56], [1.329, 4.193, 23.618], [10.394, 7.692, 22.085], [0.842, 0.631, 18.501], [0.832, 7.797, 17.68], [10.393, 4.189, 22.092], [10.241, 7.746, 19.837], [8.984, 5.942, 21.601], [9.022, 7.693, 23.554], [3.737, 5.937, 21.601], [2.478, 9.444, 23.182], [3.734, 2.444, 21.606], [5.142, 4.186, 22.092], [2.152, 6.596, 18.477], [6.258, 5.935, 21.801], [4.5, 10.391, 16.076], [4.693, 7.8, 19.914], [8.131, 1.402, 17.125], [2.613, 3.698, 15.877], [2.731, 3.936, 18.947], [7.608, 7.492, 19.709], [8.776, 6.328, 15.627], [4.161, 2.987, 16.093], [8.533, 2.516, 19.446], [0.954, 4.434, 17.872], [5.244, 3.111, 17.734], [9.302, 8.563, 13.174], [1.133, 4.318, 13.865], [0.33, 2.19, 17.354], [4.993, 0.645, 19.916], [5.534, 5.677, 13.709], [2.23, 7.796, 13.29], [0.678, 9.933, 13.81], [4.658, 9.163, 17.701], [2.957, 1.711, 13.046]]}, "structure_after_r2SCAN": {"cell_angstrom": [10.5, 10.5, 29.0], "elements": "O O O O Si O Si O O O O O Si O O Si Si Si O Si Si O O O Si O Si O O Si O O O Si O O O O O Si Si O O Si O O O O O Si Si O O O O O O Si Si O Si O O O Si Si O O Si O O Si O Hf Hf O O O O O O O O O O O O Hf O O Hf Hf O O O Hf Hf O O Hf O Hf Hf O Hf Hf Hf Hf O O Hf O Hf O O O O O O O O O O Hf O O O O Hf Hf Hf Hf O O O O Hf O Hf O O Hf O O O O O Mo Mo Na Na O Na Na O O Na O O O Na", "tags": "01001111001000010100011011110001001000001110110010001011111100011010110121211222221112211222122211121112112111222212111121112122211212222221211111111111111111111", "positions_angstrom": [[7.958, 3.794, 7.742], [6.088, 8.619, 10.167], [5.118, 6.359, 5.442], [9.864, 5.05, 6.191], [2.895, 9.712, 9.642], [0.803, 2.796, 9.863], [3.41, 4.468, 11.188], [6.484, 10.125, 12.232], [9.252, 0.925, 7.893], [0.346, 1.408, 5.76], [5.038, 4.313, 11.655], [6.62, 9.999, 7.756], [1.799, 3.466, 8.704], [5.679, 4.941, 7.531], [5.818, 0.955, 5.583], [1.799, 8.892, 14.367], [1.825, 1.175, 6.438], [6.092, 8.625, 11.774], [1.164, 7.209, 6.649], [4.845, 2.131, 6.134], [5.746, 4.946, 5.898], [6.477, 3.44, 9.764], [6.911, 2.279, 12.018], [1.703, 10.051, 6.444], [0.934, 1.322, 10.573], [4.767, 7.976, 12.461], [7.902, 6.37, 11.195], [7.592, 4.869, 11.682], [5.318, 7.782, 7.772], [0.31, 5.913, 7.223], [3.46, 8.271, 6.097], [2.596, 3.663, 12.242], [8.858, 8.914, 8.922], [5.643, 9.071, 8.705], [2.883, 8.76, 10.93], [2.117, 8.838, 8.522], [7.311, 4.863, 5.433], [4.976, 3.59, 5.382], [1.847, 2.175, 7.726], [2.095, 8.552, 6.924], [8.97, 7.36, 9.345], [-0.039, 2.378, 14.168], [7.796, 0.575, 10.139], [9.296, 1.217, 6.264], [8.357, 4.194, 16.131], [3.104, 3.999, 9.597], [4.357, 10.012, 9.023], [9.771, 6.56, 8.248], [7.54, 6.567, 9.6], [6.4, 3.652, 8.215], [5.002, 7.804, 6.172], [8.697, 2.614, 5.688], [9.432, 7.009, 10.934], [8.28, 0.032, 5.714], [10.386, 0.204, 10.028], [8.942, 0.53, 12.486], [3.224, 6.125, 11.326], [9.022, 0.03, 9.213], [7.549, 0.791, 11.744], [3.155, 9.74, 14.632], [6.719, 10.214, 6.119], [3.318, 1.574, 5.86], [5.481, 2.404, 7.644], [0.824, 1.31, 12.161], [10.275, 0.866, 13.494], [8.514, 4.124, 6.246], [2.364, 0.662, 10.102], [6.064, 8.851, 5.494], [6.494, 3.694, 11.324], [7.237, 7.518, 12.153], [1.253, 4.799, 7.955], [3.222, 7.602, 11.982], [6.216, 2.416, 21.643], [8.816, 9.17, 19.381], [7.681, 2.414, 23.035], [1.32, 8.142, 15.693], [10.199, 4.347, 19.798], [0.963, 5.917, 21.646], [0.964, 9.421, 21.642], [0.966, 2.42, 21.652], [8.939, 9.43, 21.445], [3.727, 7.67, 23.402], [2.414, 0.998, 19.436], [4.591, 1.641, 14.694], [5.378, 4.226, 15.371], [6.533, 4.162, 23.465], [3.69, 9.431, 21.446], [9.356, 2.415, 15.914], [6.353, 9.891, 15.398], [3.726, 4.168, 23.412], [5.103, 7.665, 21.936], [7.686, 5.913, 23.034], [7.694, 5.955, 14.221], [1.288, 7.669, 23.454], [8.942, 2.417, 21.453], [5.097, 0.667, 21.935], [6.564, 4.652, 17.18], [8.885, 8.12, 15.38], [9.919, 9.529, 17.618], [10.347, 0.67, 21.937], [9.295, 0.49, 14.897], [6.09, 7.715, 18.213], [3.65, 9.667, 19.335], [6.539, 7.664, 23.461], [3.628, 5.629, 19.297], [8.144, 9.98, 16.243], [7.686, 9.418, 23.031], [3.967, 2.451, 19.238], [9.946, 0.503, 19.761], [7.16, 6.596, 16.808], [2.436, 5.917, 23.031], [6.213, 9.416, 21.646], [2.434, 2.418, 23.04], [8.973, 4.168, 23.409], [9.802, 6.309, 17.443], [1.282, 0.666, 23.464], [10.309, 5.741, 14.828], [4.939, 4.119, 19.921], [5.028, 5.936, 17.885], [1.916, 9.354, 18.29], [8.973, 0.666, 23.41], [7.573, 4.535, 18.828], [3.737, 1.325, 17.079], [9.007, 5.794, 19.338], [6.53, 0.667, 23.46], [7.308, 9.414, 18.03], [3.724, 0.67, 23.408], [1.285, 4.17, 23.466], [10.351, 7.669, 21.933], [0.801, 0.604, 18.359], [0.796, 7.761, 17.595], [10.35, 4.166, 21.94], [10.207, 7.722, 19.671], [8.94, 5.919, 21.449], [8.978, 7.67, 23.402], [3.693, 5.914, 21.449], [2.435, 9.421, 23.03], [3.691, 2.422, 21.454], [5.098, 4.163, 21.94], [2.125, 6.559, 18.334], [6.214, 5.912, 21.65], [4.532, 10.33, 15.913], [4.666, 7.774, 19.762], [8.085, 1.366, 16.978], [2.674, 3.594, 15.64], [2.731, 3.913, 18.757], [7.576, 7.465, 19.548], [8.804, 6.289, 15.501], [4.231, 2.916, 15.916], [8.476, 2.484, 19.304], [0.922, 4.396, 17.748], [5.234, 3.105, 17.576], [9.348, 8.506, 13.119], [1.185, 4.264, 13.804], [0.308, 2.17, 17.209], [4.961, 0.622, 19.76], [5.534, 5.776, 13.724], [2.206, 7.734, 13.231], [0.675, 9.892, 13.706], [4.626, 9.14, 17.556], [2.912, 1.613, 13.081]]}, "run_times": ["melt and quench of 2 cells with the learned potential PET-MAD, 64 runs (161 atoms): 1,928 to 7,036 s each on 4 vCPUs (AMD EPYC, Intel Xeon).", "r²SCAN relaxation, 127 runs (161 atoms): 103 to 718 s each on 16 vCPUs (AMD EPYC, Intel Xeon).", "HSE06 single point, 4 runs (161 atoms): 745 to 790 s each on 16 vCPUs (AMD EPYC, Intel Xeon)."]}